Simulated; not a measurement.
{"formula": "CsSnI3", "space_group": "Pnma", "property": "refractive index and optical absorption", "method": {"name": "r²SCAN+rVV10 by independent particles, moved to HSE06's gap, without excitons, local fields, phonons or spin–orbit coupling", "program": "dft", "known_error": "In our tests on 54 crystals with direct gaps over 1.2 eV, it missed the refractive index measured below the gap by 3% on average, while Abbe numbers were about a quarter too high, and absorption near the edge was often only half the measured."}, "notes": ["If p, d or f levels of I form a band edge, spin–orbit coupling mixes them, which can shrink the spread between polarisations.", "The onsets share the error of HSE06's gap. In our tests on 31 oxides and halides of Zn, Cd, Ga, In, Ge, Sn or Sb, HSE06's gap was nearly always narrower than the measured one, by 0.55 eV on average.", "If this is a halide perovskite, its gap with the coupling is far too narrow: in our tests by 0.5 eV with germanium, and in static cubic cells by 1.1 to 2.1 with tin and 1.5 with lead.", "The remaining notes are on the crystal's structure and ground state.", "With spin–orbit coupling a gap in r²SCAN+rVV10 is usually too narrow, so it needn't be nearer the real one than the gap without."], "caution": "Some of these results are doubtful; see the notes after them.", "structure": {"cell": {"a": 8.816, "b": 12.326, "c": 8.381}, "sites": [["Cs", "4c", 0.07, 0.25, 0.526], ["Sn", "4a", 0, 0, 0], ["I", "4c", 0.0018, 0.25, 0.0623], ["I", "8d", 0.1992, 0.5311, 0.3055]], "relaxed_in": "r²SCAN+rVV10", "starting_structure": "a calculated one from the Materials Project"}, "values": {"refractive_index_at_long_wavelengths": 2.58, "electronic_permittivity": 6.65, "refractive_index_at_589_nm": 3.07, "refractive_index_at_589_nm_by_polarisation": {"along a": 3.04, "along b": 3.22, "along c": 2.94}, "birefringence_at_long_wavelengths": 0.138, "birefringence_at_589_nm": 0.279, "abbe_number": null, "onset_of_direct_absorption_at_1_per_μm_eV": 1.12, "onset_above_band_gap_eV": 0.06, "onset_of_direct_absorption_at_10_per_μm_eV": 1.96, "direct_absorption_at_589_nm_per_μm": 13, "efficiency_of_an_ideal_solar_cell_0.5_μm_thick_by_direct_absorption_percent": 30.0}, "ground_state": {"method": "r²SCAN+rVV10", "program": "dft", "energy_above_hull_meV_per_atom": 15, "magnetic_order": "none"}, "notes_on_the_results": {"notes": ["Every transition is moved up by 0.26 eV, which makes the least direct gap 1.06 eV, as in HSE06. That is also its band gap.", "The transition across r²SCAN+rVV10's least direct gap, at Γ, is allowed: its Kane energy 2|p|²/m is 5.96 eV, as a mean over polarisations (0.00 along a, 10 along b and 7.7 along c). That is summed over the 2 transitions within about 0.03 eV of the lowest.", "Some polarisation reaches 1 per μm at 1.09 eV, and at 1.29 eV all of them do, a spread of 0.20 eV. By axis, it is first reached at 1.29 eV along a, 1.09 eV along b and 1.12 eV along c.", "Up to 8 eV, the mean ε₂, smoothed by 0.1 eV, has peaks of 6.0 at 2.9 eV, 6.0 at 4.0 eV and 5.3 at 7.1 eV.", "Light of 589 nm lies above the direct gap, so the index there is the real part of a complex one, which we haven't tested and which can change fast with the wavelength. The mean index doesn't rise from 656 nm to 486, where it is 2.98 and 2.71, so it has no Abbe number.", "Sunlight (AM1.5G) offers 45.1 mA/cm² above the band gap of 1.06 eV, of which a film 500 nm thick on a mirror, with no reflection at its front, absorbs 42.3. With only the radiative loss of a perfect absorber with that gap, a film's efficiency would be 30.0%.", "Spin–orbit coupling, which is left out, narrows the least direct gap by 0.34 eV, and may move the onsets by as much. A solar cell's efficiency could be far from this one.", "The remaining notes are on the crystal's structure and ground state.", "The crystal's relaxation moved far from the starting structure.", "The crystal lies 15 meV per atom above another structure of this formula, a measured one (COD 4117956) in space group Pnma too but with its atoms arranged differently.", "The ground state's band edges weren't searched for again with spin–orbit coupling, so its gap with that may be too wide.", "At its size, the gap in r²SCAN+rVV10 is typically 20 to 40% too narrow, by our tests, and can be under half the real one."]}, "run_times": {"this_property": ["HSE06 single point with band energies (20 atoms, 12 k-points, bands at 4 k-points): 39 s on 32 vCPUs (AMD EPYC).", "r²SCAN+rVV10 single point with independent-particle optics, 2 runs (20 atoms, 36 k-points): 21 s (1 k-point for the optics, 38 empty bands) and 13 min (149 empty bands, k·p interpolation between the k-points) on 16 vCPUs (AMD EPYC).", "Together these used 4.0 vCPU-hours."]}}